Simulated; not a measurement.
{"formula": "C6H9N3S", "space_group": "P-1", "property": "orbital make-up of the electronic states", "method": {"name": "r²SCAN+rVV10, with Löwdin's projections of the states", "program": "our DFT code", "known_error": "In our tests on 61 crystals, our DFT code and VASP agreed within 0.05 eV on a centre and 1 point on a share nine times in ten, but another choice of orbitals often changes a share by 10 to 60% of itself, and typically moves a centre by 0.1 eV, or by 0.3 for an early metal's d and 0.7 for a metal's p."}, "notes": ["Our DFT code projects the states on free atoms' orbitals, made orthogonal by Löwdin's method, and our own script averages over energy, so counts and shares are approximate.", "A shell's centre is the mean energy of the middle 80% of its filled states, over all its element's atoms, and its marks are the means around their 10% and 90% points. Its count includes its share of the bonds, so a formally empty shell has one too.", "What a shell has below the lowest energy that is counted, as in the 2s bands of N, O and F, is left out, so its count can be short.", "Energies are from the valence-band top, and states are counted down to −12 eV. A shell may have gaps between its marks, so its centre is a mean and needn't be a level. Weight in a distant band can pull a mark far out, and the centre too.", "The shares of the highest filled and the lowest empty state are means over any states that are degenerate with them. Those within 0.3 eV can differ, since a flatter band nearby can outweigh that state.", "The rest of the states lies in shells that aren't named, such as most elements' outer s, or in no orbital, as between the atoms.", "The remaining notes are on the crystal's structure and ground state.", "In a crystal of molecules, the gap in r²SCAN+rVV10 was typically 35 to 45% narrower than by G₀W₀ in our tests."], "values": {"filled_shells": {"C 2p": {"electrons_per_atom": 2.7, "centre_eV": -5.07, "lower_mark_eV": -8.7, "upper_mark_eV": -1.6}, "H 1s": {"electrons_per_atom": 0.6, "centre_eV": -5.7, "lower_mark_eV": -9.4, "upper_mark_eV": -3.3}, "N 2p": {"electrons_per_atom": 3.5, "centre_eV": -5.43, "lower_mark_eV": -10.0, "upper_mark_eV": -1.1}, "S 3p": {"electrons_per_atom": 4.4, "centre_eV": -1.3, "lower_mark_eV": -4.8, "upper_mark_eV": 0.0}}, "shares_within_0.3_eV_of_the_valence_band_top_percent": {"S 3p": 87, "N 2p": 5, "C 2p": 4, "H 1s": 2, "the rest": 3}, "shares_within_0.3_eV_of_the_conduction_band_bottom_percent": {"C 2p": 55, "N 2p": 21, "S 3p": 13, "H 1s": 5, "the rest": 6}, "shares_of_the_highest_filled_state_percent": {"S 3p": 88, "C 2p": 4, "N 2p": 4, "H 1s": 1, "the rest": 3}, "shares_of_the_lowest_empty_state_percent": {"C 2p": 56, "N 2p": 19, "S 3p": 13, "H 1s": 5, "the rest": 7}}, "structure": {"cell": {"a": 8.358, "b": 9.152, "c": 10.563, "alpha": 66.73, "beta": 73.53, "gamma": 76.2}, "sites": [["C", "2i", 0.0701, 0.3691, 0.3387], ["C", "2i", 0.0743, 0.2417, 0.9742], ["C", "2i", 0.0899, 0.7064, 0.0388], ["C", "2i", 0.0998, 0.6361, 0.6167], ["C", "2i", 0.1442, 0.2295, 0.3052], ["C", "2i", 0.1456, 0.144, 0.8914], ["C", "2i", 0.2178, 0.6064, 0.9659], ["C", "2i", 0.2317, 0.5099, 0.5804], ["C", "2i", 0.2526, 0.7563, 0.1831], ["C", "2i", 0.2678, 0.8477, 0.5869], ["C", "2i", 0.3211, 0.0599, 0.8718], ["C", "2i", 0.3259, 0.1851, 0.2486], ["H", "2i", 0.1349, 0.4631, 0.3288], ["H", "2i", 0.1343, 0.2689, 0.0384], ["H", "2i", 0.1292, 0.9327, 0.267], ["H", "2i", 0.1395, 1.0169, 0.6767], ["H", "2i", 0.159, 0.582, 0.8977], ["H", "2i", 0.1698, 0.4078, 0.6011], ["H", "2i", 0.2666, 0.4931, 0.0394], ["H", "2i", 0.2988, 0.5495, 0.4704], ["H", "2i", 0.3236, 0.8332, 0.3102], ["H", "2i", 0.3276, 0.6663, 0.9022], ["H", "2i", 0.3273, 0.4702, 0.644], ["H", "2i", 0.3275, 0.9492, 0.8539], ["H", "2i", 0.3455, 0.161, 0.1515], ["H", "2i", 0.3491, 0.0379, 0.5864], ["H", "2i", 0.3723, 0.0317, 0.9643], ["H", "2i", 0.3945, 0.2827, 0.2269], ["H", "2i", 0.3808, 0.0771, 0.3244], ["H", "2i", 0.4022, 0.1373, 0.7818], ["N", "2i", 0.0289, 0.1396, 0.3283], ["N", "2i", 0.0342, 0.1356, 0.828], ["N", "2i", 0.1117, 0.7719, 0.1297], ["N", "2i", 0.1219, 0.7791, 0.6224], ["N", "2i", 0.234, 0.8517, 0.2555], ["N", "2i", 0.249, 0.9765, 0.6202], ["S", "2i", 0.4279, 0.6281, 0.1606], ["S", "2i", 0.4541, 0.7724, 0.5064]], "relaxed_in": "r²SCAN+rVV10", "starting_structure": "a measured one from the Crystallography Open Database"}, "ground_state": {"method": "r²SCAN+rVV10", "program": "our DFT code", "energy_above_hull_meV_per_atom": 179, "magnetic_order": "none"}, "notes_on_the_results": {"notes": ["The remaining notes are on the crystal's structure and ground state.", "Its volume ends 6% smaller than in the measured structure from which it began. The calculation leaves out thermal and zero-point expansion."]}, "run_times": {"this_property": ["Our DFT code, r²SCAN+rVV10 single point with density of states (76 atoms, 36 k-points, 294-point k-mesh for the density of states): 2.4 min on 16 vCPUs (AMD EPYC)."]}}